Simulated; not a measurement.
{"formula": "Ag2CdSiSe2S2", "space_group": "C2", "property": "point defect", "of": {"defect": "Sr on Ag's site"}, "method": {"name": "r²SCAN supercell at one k-point, searched from several starting structures in PBEsol, corrected for its size, and set against HSE06's band edges", "program": "VASP 6.6.1, with our DFT code for the band edges and the permittivity, and pydefect 0.10.1 for the correction"}, "notes": ["Charges from +1 to −1 were calculated, in a supercell of 48 atoms whose images lie 10.8 Å apart. There, at one mean-value k-point, away from Γ, VASP relaxed ten defect structures with PBEsol, and then, with r²SCAN, the best at each charge that the defect held. A relaxation stops, often at its first step in the second functional, once it is predicted to gain under 4 meV more in the first or 8 meV in the second, and that gain is counted. One that runs out of steps may have up to 50 meV left. The size correction (after Kumagai and Oba) uses a static permittivity of 8.7 to 10.2 by axis.", "Only the nearest neighbours are listed, so longer bonds may be left out.", "The remaining notes are on the crystal's structure and ground state.", "r²SCAN puts Cu's and Ag's filled d levels too high, so such a compound's gap is typically 0.6 to 1.1 eV too narrow, and can close."], "caution": "Some of these results are doubtful; see the notes after them.", "structure": {"cell": {"a": 13.061, "b": 5.675, "c": 5.685, "beta": 115.06}, "sites": [["Ag", "4c", 0.2498, 0, 0.2875], ["Cd", "2a", 0, 0.5184, 0], ["Si", "2b", 0, 0.0255, 0.5], ["Se", "4c", 0.1207, 0.7959, 0.8344], ["S", "4c", 0.1065, 0.2337, 0.3819]], "relaxed_in": "r²SCAN", "starting_structure": "a calculated one from the Open Quantum Materials Database"}, "values": {"host_band_gap_eV": 1.72, "stable_charges": [1, 0], "transition_levels": [{"charges": "+1/0", "above_valence_band_eV": 1.69, "below_conduction_band_eV": 0.03, "kind": "shallow donor"}], "formation_energy_with_fermi_level_at_valence_band_top_eV": {"+1": 0.67, "0": 2.36}, "formation_energy_with_fermi_level_in_mid_gap_eV": 1.53, "growth_for_these_energies": {"favours_the_defect": "most", "chemical_potentials_from_elements_at_0_K_eV": {"Sr": -4.68, "Ag": 0.0}, "in_equilibrium_with": ["the phases into which the crystal would decompose, in its place", "elemental Ag", "solid Ag₂CdSiS₄ (structure by analogy)", "solid SrCdSiS₄ from our own calculations"]}}, "ground_state": {"method": "r²SCAN", "program": "our DFT code", "energy_above_hull_meV_per_atom": 33, "magnetic_order": "none"}, "notes_on_the_results": {"notes": ["Aligned by the mean electrostatic potential, HSE06's valence-band top lies 0.44 eV below r²SCAN's, and its conduction-band bottom 0.20 eV above r²SCAN's, whose gap is 1.08 eV with the supercell's settings. Unless it is said below, a deep level stays put while those edges move, so its depth changes by that edge's shift.", "The level (+1/0) is shallow: no deeper state of its electron was found by a search that began in PBEsol, and a hydrogen-like model with a calculated band mass of 0.18 free-electron masses binds it by roughly 0.027 eV.", "At a charge of +1, it has 2 S at 2.80 Å and 2 Se at 2.96 Å, where Ag had 2 S at 2.52 Å and 2 Se at 2.67 Å.", "These energies put the crystal 33 meV per atom above its competing phases of other formulas, so it is taken as level with them, which narrows the chemical potentials' range or fixes them.", "At a charge of −1 the extra electrons spread widely from each of the search's usual starting structures that settled in PBEsol, whose conduction band lies too low. So four distorted starting structures were relaxed again at a k-point where that band lies 0.60 eV higher. None gave a settled structure with those electrons localised in the gap. A DX centre isn't ruled out."], "on_the_method": {"known_error": "Twenty donors' levels were 0.15 eV from measured ones on average, but the seven deeper than 0.1 eV were 0.4 off and the worst 1.4; formation energies were 0.5 eV off for Schottky and Frenkel pairs, nearly all in halides, and a like calculation of neutral oxygen vacancies was 0.8 eV off."}}, "run_times": {"this_property": ["Our DFT code, r²SCAN single point (8 atoms, 48 k-points): 9 s on 4 vCPUs (Intel Xeon 6975P-C).", "Our DFT code, HSE06 single point with band energies (8 atoms, 75 k-points, bands at 2 k-points): 75 s on 16 vCPUs (AMD EPYC).", "Our DFT code, r²SCAN single point with band energies (8 atoms, 5×5×5 k-mesh, bands at 4 k-points): 21 s on 4 vCPUs (AMD EPYC).", "Our DFT code, r²SCAN DFPT Γ-point phonons, permittivity and Born charges with their ground state (8 atoms, 128 k-points, further k-points of its own for the field's response): 4.7 min on 16 vCPUs (Intel Xeon).", "pydefect, finite-size charge corrections, 9 runs: 2 to 3 s each on 4 vCPUs (AMD EPYC), summing to 24 s.", "Its runs, timed or not, include those on the perfect crystal, and any on an element, but not those behind its hull of competing phases."]}}